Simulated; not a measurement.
{"formula": "SnTe", "space_group": "Pnma", "property": "point defect", "of": {"defect": "Te vacancy"}, "method": {"name": "HSE06 supercell at one k-point, with the atoms held where r²SCAN+rVV10 left them after a search in PBEsol, and corrected for its size", "program": "VASP 6.6.1, with our DFT code for the band gap and the permittivities, and pydefect 0.10.1 for the correction", "known_error": "Seven anion vacancies' levels were 0.5 eV from measured ones on average."}, "notes": ["Charges from +2 to 0 were calculated, in a supercell of 48 atoms whose images lie 9.5 Å apart. There, at one mean-value k-point, away from Γ, VASP relaxed seven defect structures with PBEsol, and then, with r²SCAN+rVV10, the best at each charge that the defect held. A relaxation stops, often at its first step in the second functional, once it is predicted to gain under 4 meV more in the first or 8 meV in the second, and that gain is counted. One that runs out of steps may have up to 50 meV left. The size correction (after Kumagai and Oba) uses a static permittivity of 26 to 54 by axis."], "caution": "Some of these results are doubtful; see the notes after them.", "structure": {"cell": {"a": 12.256, "b": 4.429, "c": 4.748}, "sites": [["Sn", "4c", 0.12, 0.25, 0.0922], ["Te", "4c", 0.358, 0.25, 0.0112]], "relaxed_in": "r²SCAN+rVV10", "starting_structure": "a calculated one from the Open Quantum Materials Database"}, "values": {"host_band_gap_eV": 0.47, "stable_charges": [2, 0], "further_charges_may_be_stable": true, "transition_levels": [{"charges": "+2/0", "above_valence_band_eV": 0.31, "below_conduction_band_eV": 0.16}]}, "ground_state": {"method": "r²SCAN+rVV10", "program": "our DFT code", "energy_above_hull_meV_per_atom": 13, "magnetic_order": "none"}, "notes_on_the_results": {"notes": ["VASP then ran HSE06 on three of the defect's structures and on the perfect cell, with the atoms held. Those are the states that were stable in r²SCAN or might become so, and the hybrid hasn't tested any other charge. The valence-band top is the perfect cell's highest level, moved by r²SCAN's step from its k-point to the true top, and the gap of 0.5 eV is HSE06's by our DFT code. These values leave out spin–orbit coupling, which narrows the ground state's gap by 0.08 eV.", "As the Fermi level rises through the gap, the defect's charge goes from +2 to 0. (+2/0) lies 0.31 eV above the valence-band top and 0.16 eV below the conduction-band bottom. It takes more than one electron at once (negative U), and there the charge +1 lies 0.15 eV higher by a hydrogen-like estimate. No negative state was found to be stable in the gap.", "Counting from the valence-band top, the study from r²SCAN+rVV10's energies, in the same gap, has (+2/0) at 0.19 eV.", "At a charge of +2, its 5 nearest Sn (at first 2.94 to 3.55 Å away) move by up to 0.8 Å outwards and 0.1 Å inwards. At a charge of 0, its 5 nearest Sn (at first 2.94 to 3.55 Å away) move by up to 0.4 Å outwards and 0.9 Å inwards.", "No run was made at a negative charge, since the search stops where PBEsol shows no level of the defect's own for more electrons, so such a state isn't ruled out.", "The remaining notes are on the crystal's structure and ground state.", "The crystal lies 13 meV per atom above another structure of this formula, a measured one (COD 4031692) in space group Fm-3m.", "In r²SCAN+rVV10, a gap as narrow as this crystal's is often half the real one, or less."]}, "run_times": {"this_property": ["Our DFT code, r²SCAN single point, 2 runs (8 atoms): 8 s (40 k-points) and 15 s (168 k-points) on 4 vCPUs (AMD EPYC).", "Our DFT code, r²SCAN single point with band energies (8 atoms, 100 k-points, bands at 121 k-points): 8 s on 16 vCPUs (AMD EPYC).", "Our DFT code, r²SCAN single point with band energies, 4 runs (8 atoms): from 10 s (72 k-points, bands at 4 k-points) to 14 s (100 k-points, bands at 10 k-points) on 4 vCPUs, summing to 48 s.", "Our DFT code, HSE06 single point with band energies (8 atoms, 72 k-points, bands at 8 k-points): 3.0 min on 16 vCPUs (AMD EPYC).", "Our DFT code, r²SCAN DFPT Γ-point phonons, permittivity and Born charges with their ground state (8 atoms, 168 k-points, further k-points of its own for the field's response): 1.7 min on 16 vCPUs (AMD EPYC).", "pydefect, finite-size charge corrections, 8 runs: 2 s each on 4 vCPUs (Intel Xeon), summing to 16 s.", "Its runs, timed or not, include those on the perfect crystal, and the semilocal search for the defect's structures."]}}